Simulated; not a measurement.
{"formula": "BaLa2PdO5", "space_group": "P4/mbm", "property": "point defect", "of": {"defect": "K on Ba's site"}, "method": {"name": "r²SCAN supercell at one k-point, searched from several starting structures in PBEsol, relaxed in VASP, given its energies by single points in our DFT code, corrected for its size, and set against HSE06's band edges", "program": "VASP 6.6.1 for the supercells' structures, with our DFT code for their energies, our DFT code for the band edges and the permittivity, and pydefect 0.10.1 for the correction", "known_error": "Twenty-four acceptors' levels were 0.26 eV from measured ones on average, and mostly too deep, and localised holes were up to 0.8 eV too deep; formation energies were 0.5 eV off for Schottky and Frenkel pairs, nearly all in halides, and a like calculation of neutral oxygen vacancies was 0.8 eV off. All those tests but the oxygen vacancies' had VASP's energies for the supercells, and not our DFT code's. The cells weren't relaxed again in our DFT code, which would usually change the energies only slightly. A capture's relaxation and emission peak are more sensitive to that."}, "notes": ["Charges from +1 to −1 were calculated, in a supercell of 72 atoms whose images lie 11.4 Å apart. There, at one mean-value k-point, away from Γ, VASP relaxed eight defect structures with PBEsol, and then, with r²SCAN, the best at each charge that the defect held. A relaxation stops, often at its first step in the second functional, once it is predicted to gain under 4 meV more in the first or 8 meV in the second, and that gain is counted. One that runs out of steps may have up to 50 meV left. The size correction (after Kumagai and Oba) uses a static permittivity of 26 to 31 by axis.", "Only the nearest neighbours are listed, so longer bonds may be left out. In such a compound of Pd, HSE06's gap may be too wide as well as too narrow, and the levels' depths err with it. The edges' error also passes into the formation energies of charged states, and of those with a shallow or localised carrier.", "The remaining notes are on the crystal's structure and ground state.", "In our tests on compounds of Rh, Ir, Pd, Pt or Au with oxygen or a halogen, the gap in r²SCAN was typically 30 to 50% narrower than HSE06's, which may itself be too wide."], "caution": "Some of these results are doubtful; see the notes after them.", "values": {"host_band_gap_eV": 4.27, "stable_charges": [0, -1], "further_charges_may_be_stable": true, "transition_levels": [{"charges": "0/-1", "above_valence_band_eV": 0.65, "below_conduction_band_eV": 3.63, "kind": "hole localised at the defect"}], "formation_energy_with_fermi_level_at_valence_band_top_eV": {"+1": 1.27, "0": 0.86, "-1": 1.51}, "formation_energy_with_fermi_level_in_mid_gap_eV": -0.63, "growth_for_these_energies": {"favours_the_defect": "most", "chemical_potentials_from_elements_at_0_K_eV": {"K": -1.7, "Ba": -4.92}, "in_equilibrium_with": ["O₂ gas at 1000 K and 1 bar", "solid La₄PdO₇ (structure by analogy)", "solid KLaO₂ from the Materials Project", "solid KLaPdO₃ from the Materials Project"]}, "unpaired_electrons": {"0": 1, "-1": 0}, "capture_of_a_carrier": {"charge_before": 0, "captures": "electron", "zero_phonon_line_eV": 3.63, "relaxation_energy_eV": 0.71, "mean_phonon_energy_meV": 66, "huang_rhys_factor": 10.9, "classical_barrier_to_nonradiative_capture_eV": 2.97, "emission_peak_if_radiative_eV": 2.91, "emission_width_at_300_K_eV": 0.55}}, "structure": {"cell": {"a": 6.886, "c": 5.939}, "sites": [["Ba", "2a", 0, 0, 0], ["La", "4h", 0.1747, 0.6747, 0.5], ["Pd", "2d", 0, 0.5, 0], ["O", "2b", 0, 0, 0.5], ["O", "8k", 0.3581, 0.8581, 0.2448]], "relaxed_in": "r²SCAN", "starting_structure": "a calculated one from the Open Quantum Materials Database"}, "ground_state": {"method": "r²SCAN", "program": "our DFT code", "energy_above_hull_meV_per_atom": 0, "magnetic_order": "none"}, "notes_on_the_results": {"notes": ["Aligned by the mean electrostatic potential, HSE06's valence-band top lies 0.90 eV below r²SCAN's, and its conduction-band bottom 0.59 eV above r²SCAN's, whose gap is 2.78 eV with the supercell's settings. Unless it is said below, a deep level stays put while those edges move, so its depth changes by that edge's shift.", "The formation energies and levels are from single points in our DFT code with r²SCAN, at the same k-point, on the structures that VASP relaxed: the perfect cell's and the defect's at charges of +1 and −1, and also as the trapped hole distorts it. The elements' energies are our DFT code's too, as the chemical potentials are. The structures, the spins, the orbitals that decide which states count and the relaxation that follows a capture are VASP's. So are r²SCAN's own gap and band edges above, and the energy by which the perfect crystal traps a carrier, which therefore compares only roughly with the energies here.", "At the level (0/−1) the hole is localised on a single Pd (one with 4 O neighbours). Its energy is taken from the orbital that it empties, in the distorted cell with that orbital filled, since r²SCAN would spread it out, and moves with the valence-band top from r²SCAN to HSE06. It isn't known whether the defect can turn positive, since no starting structure put a second hole into the first one's distortion.", "At a charge of −1, it has 10 O at 3.01 to 3.12 Å and 4 Pd at 3.46 Å, where Ba had 10 O at 2.97 to 3.02 Å and 4 Pd at 3.44 Å. At a charge of 0 the defect has the localised hole. 56% of its orbital is on one Pd, with 34% in all on two O nearby. The Pd's 4 bonds to O, of 2.01 Å, shorten by between 0.00 and 0.10 Å.", "At a charge of +1 it or the atoms near it can rearrange, but the best such structure that was found misses being stable by 0.41 eV where it comes nearest: it has 7 O at 2.52 to 3.12 Å and 4 Pd at 3.28 to 3.58 Å, where Ba had 10 O at 2.97 to 3.02 Å and 4 Pd at 3.44 Å (of which 3 O are now 3.27 to 3.36 Å away), and lies 0.3 Å off the site, and one O atom has moved 1.5 Å off its site.", "At a charge of 0 the defect can capture an electron from the conduction-band bottom, which frees 3.63 eV. The atoms then move, by 2.2 amu^½ Å in mass-weighted distance, and give 0.71 eV to phonons, so the emission peaks at 2.91 eV. Of that relaxation, 0.25 eV is the correction for the cell's size, mostly for the ions' polarisation beyond it. The motion and its forces are only those within the cell. By the forces that set off that motion, the phonons' mean energy is 66 meV, and so the Huang–Rhys factor is 11. That makes the band 0.51 eV wide at half its height in the cold, and 0.55 eV at 300 K. The two states' parabolas cross 3.0 eV up, which is the classical barrier to capture without light. Any error in HSE06's gap passes into these energies. Stiff modes rule the phonons' mean energy, so the Huang–Rhys factor is a lower bound. The electron is taken from its band's edge, though by this method it first traps itself in this crystal, by 1.02 eV, which would lower the zero-phonon line by as much. In our tests in GaN, this method's emission peaks were 0.15 to 0.9 eV too low.", "By this method a hole also traps itself in the perfect crystal, by 0.49 eV, so no more than the rest of its depth binds it to the defect.", "O₂ is taken as no richer than at 1000 K and 1 bar, and all else is at 0 K. With the Fermi level less than 2.76 eV below the conduction-band bottom its energy is below zero, so it would form until it had pushed the Fermi level back."]}, "run_times": {"this_property": ["Our DFT code, r²SCAN single point, 5 runs: from 6 s (18 atoms, 36 k-points) to 85 s (72 atoms, 1 k-point, charged cell) on 4 vCPUs, summing to 5.5 min.", "Our DFT code, HSE06 single point with band energies (18 atoms, 36 k-points, bands at 4 k-points): 97 s on 16 vCPUs (AMD EPYC).", "Our DFT code, r²SCAN single point with band energies, 2 runs (18 atoms, 5×5×5 k-mesh): 9 s (bands at 4 k-points) and 43 s (bands at 14 k-points) on 4 vCPUs.", "Our DFT code, r²SCAN DFPT Γ-point phonons, permittivity and Born charges with their ground state (18 atoms, 48 k-points, further k-points of its own for the field's response): 34 s on 16 vCPUs (AMD EPYC).", "pydefect, finite-size charge corrections, 16 runs: 2 to 4 s each on 4 vCPUs (AMD EPYC), summing to 43 s.", "Its runs, timed or not, include those on the perfect crystal, and any on an element, but not those behind its hull of competing phases."]}}